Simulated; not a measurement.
{"formula": "Rb2SrCuCl5", "space_group": "Cmc2_1", "property": "relaxed structure and formation energy", "method": {"name": "r²SCAN+rVV10", "program": "dft"}, "notes": ["A learned potential took the relaxation's first steps, and DFT finished it. No distortion of lower symmetry was looked for, except any that an order of spins or orbitals brings, so the crystal may be unstable against one.", "The hull is built from a list of measured and predicted phases of these elements, in the same method. Most of those were relaxed by a learned potential and then loosely by DFT, which in a few left the potential's cell as it was.", "In our tests the cohesive energies of 22 transition metals missed by 0.4 eV per atom on average, and a compound carries its elements' errors in proportion.", "A label such as Rb1 counts that element's sites, in the structure's order.", "The formation energy is relative to bcc Rb, fcc Sr (ferromagnetic in r²SCAN+rVV10, unlike the real metal; the moments lower that metal by about 8 meV per Sr atom), fcc Cu and Cl₂ molecules.", "Our list of phases has no other structure of this formula, so none was compared.", "r²SCAN binds monovalent Cu in halides too weakly against divalent Cu and the metal, by 0.3 to 0.5 eV for each Cu atom in our tests against measurement. So it makes the real CuCl, CuBr and CuI unstable, and halides with less Cu too stable.", "r²SCAN+rVV10 puts Cu's and Ag's filled d levels too high, so such a compound's gap is typically 1 to 2 eV too narrow, and can close."], "values": {"formation_energy_eV_per_atom": -2.116, "energy_above_hull_meV_per_atom": 39, "cohesive_energy_eV_per_atom": 3.7, "band_gap_eV": 2.55, "gap_is_direct": true, "least_direct_gap_eV": 2.55, "density_g_per_cm3": 3.23, "volume_Å3_per_atom": 28.51, "magnetic_order": "none", "dimensions_of_bonding": 3, "is_polar": true, "nearest_neighbours_Å": {"Cu–Cl": 2.27, "Sr–Cl": 2.81, "Rb–Cl": 3.19}, "neighbours": {"Rb1": "8 Cl at 3.19 to 3.62 Å", "Rb2": "8 Cl at 3.20 to 3.59 Å", "Sr": "6 Cl at 2.81 to 2.91 Å [SrCl₆ octahedron, angles 82 to 101°]", "Cu": "4 Cl (1 at 2.27, 2 at 2.38 and 1 at 2.49 Å) [CuCl₄ tetrahedron, angles 103 to 125°]", "Cl1": "2 Cu at 2.38 Å (125° apart), 1 Sr at 2.89 Å and 2 Rb at 3.51 and 3.62 Å", "Cl2": "2 Sr at 2.87 Å (94° apart) and 3 Rb (2 at 3.37 and 1 at 3.41 Å)", "Cl3": "1 Cu at 2.49 Å, 2 Sr at 2.91 Å and 3 Rb (2 at 3.52 and 1 at 3.59 Å)", "Cl4": "1 Sr at 2.81 Å and 4 Rb (2 at 3.20 and 2 at 3.24 Å)", "Cl5": "1 Cu at 2.27 Å and 4 Rb (2 at 3.19 and 2 at 3.20 Å)"}, "shortest_distances_of_other_pairs_Å": {"Sr–Cu": 3.63, "Rb–Cu": 3.91}, "lowest_mixture_of_other_formulas": [{"formula": "RbSr2Cl5", "space_group": "P2_1/c", "share_of_atoms": 0.444, "formation_energy_eV_per_atom": -2.795, "structure_is_from": "the Materials Project"}, {"formula": "Rb2CuCl4", "space_group": "Cmce", "share_of_atoms": 0.389, "formation_energy_eV_per_atom": -1.693, "structure_is_from": "the Materials Project"}, {"formula": "RbCl", "space_group": "Pm-3m", "share_of_atoms": 0.111, "formation_energy_eV_per_atom": -2.282, "structure_is_from": "the Materials Project"}, {"formula": "Cu", "share_of_atoms": 0.056}], "energy_above_that_mixture_meV_per_atom": 39}, "structure": {"cell": {"a": 4.21, "b": 18.214, "c": 13.384}, "sites": [["Rb", "4a", 0, 0.1124, 0], ["Rb", "4a", 0, 0.1261, 0.3463], ["Sr", "4a", 0, 0.1859, 0.6591], ["Cu", "4a", 0, 0.4545, 0.2696], ["Cl", "4a", 0, 0.0287, 0.6906], ["Cl", "4a", 0, 0.2995, 0.0144], ["Cl", "4a", 0, 0.3212, 0.3094], ["Cl", "4a", 0, 0.3401, 0.6721], ["Cl", "4a", 0, 0.4932, 0.9232]], "relaxed_in": "r²SCAN+rVV10", "before_relaxation": {"source": "a calculated one from the Alexandria database", "space_group": "Cmc2_1", "cell": {"a": 4.279, "b": 18.97, "c": 13.85}, "sites": [["Rb", "4a", 0, 0.112, 0], ["Rb", "4a", 0, 0.1219, 0.3444], ["Sr", "4a", 0, 0.1898, 0.6585], ["Cu", "4a", 0, 0.449, 0.2647], ["Cl", "4a", 0, 0.0374, 0.6881], ["Cl", "4a", 0, 0.3023, 0.0168], ["Cl", "4a", 0, 0.3181, 0.3032], ["Cl", "4a", 0, 0.3397, 0.6704], ["Cl", "4a", 0, 0.4984, 0.9126]]}}, "notes_on_the_results": {"notes": ["Through its 6 Cl, Sr shares edges with 2 Sr and 2 Cu. Through its 4 Cl, Cu shares edges with 2 Sr, and corners with 2 Cu (Cu–Cl–Cu 125°). That count leaves out Rb.", "The RbCl in the mixture lies 5 meV per atom below its usual form, which is in space group Fm-3m (COD 9009736).", "No moments survive from a start with parallel spins.", "The band gap is direct, at Γ. The valence bands are as high at the zone-boundary point k = (0, 1, 0), to within 0.01 eV. Here k is in the reciprocal axes of the conventional cell."], "on_the_method": {"known_error": "On compounds with a large volume per atom in our tests, it missed measured formation enthalpies by 0.06 eV per atom and volumes by 1.7% on average. Its competing phases and elements may have used any of our builds. Put on one zero, their energies agreed within 0.13 meV per atom in nine of ten, but about one magnetic run in fifty ended in another state."}}, "run_times": {"relaxation_and_ground_state": ["The learned potential PET-MAD, first guess at the structure, which DFT may not use (18 atoms): 10 s on 4 vCPUs (AMD EPYC).", "r²SCAN+rVV10 single point (18 atoms, 20 k-points, spin-polarised): 48 s on 4 vCPUs (Intel Xeon).", "r²SCAN+rVV10 single point (18 atoms, 80 k-points): 16 s on 16 vCPUs (Intel Xeon).", "r²SCAN+rVV10 relaxation (18 atoms, 20 k-points, 6 steps): 17 s on 16 vCPUs (Intel Xeon).", "r²SCAN+rVV10 single point with band energies (18 atoms, 20 k-points, bands at 54 k-points): 35 s on 16 vCPUs (Intel Xeon).", "r²SCAN+rVV10 single point with band energies (18 atoms, 20 k-points, bands at 10 k-points): 53 s on 4 vCPUs (Intel Xeon).", "Together these used 26 vCPU-minutes."]}}